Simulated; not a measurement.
{"formula": "Ca2CuZn2P3", "space_group": "P6_3/mmc", "property": "vacancy", "of": {"defect": "Ca vacancy", "charge": 0}, "method": {"name": "r²SCAN supercell, relaxed in a fixed cell", "program": "dft", "known_error": "In 25 pure metals the vacancy's energy was 0.3 eV from the measured one on average and up to 1.1 eV off, and five vacancies other than O's in compounds with a gap were 0.2 to 1.1 eV too low; no alloy or metallic compound was checked, and of magnetic compounds only two oxides, whose O vacancies were 0.3 and 0.9 eV too high."}, "notes": ["It is in a supercell of 112 atoms that repeats every 10.6 Å.", "In the compound the chemical potential of Ca is at most its element's, and wherever it is lower, the vacancy costs less by as much.", "This functional tends to spread holes that may really be localised, with a distortion and a deep level, and no starting structure was made to localise a single one.", "Only the neutral defect was calculated, though in a crystal with a gap a charged one may cost less."], "caution": "Some of these results are doubtful; see the notes after them.", "values": {"formation_energy_with_its_atom_put_in_its_element_eV": 2.87, "the_same_with_no_atom_moved_eV": 3.16, "element_as": "fcc Ca (space group Fm-3m)", "change_of_net_moment_muB": 0.0}, "structure": {"cell": {"a": 4.015, "c": 21.465}, "sites": [["Ca", "4e", 0, 0, 0.1586], ["Cu", "2c", "1/3", "2/3", 0.25], ["Zn", "4f", "1/3", "2/3", 0.5424], ["P", "2d", "1/3", "2/3", 0.75], ["P", "4f", "1/3", "2/3", 0.0749]], "relaxed_in": "r²SCAN", "starting_structure": "a measured one from the Crystallography Open Database"}, "ground_state": {"method": "r²SCAN", "program": "dft", "energy_above_hull_meV_per_atom": 0, "magnetic_order": "none"}, "notes_on_the_results": {"notes": ["Relaxing moves the nearest atoms: 6 P by 0.03 Å outwards on average; 3 Cu by 0.09 Å inwards; 3 Zn by 0.09 Å inwards.", "The crystal's gap in r²SCAN is 0.43 eV, and the vacancy leaves 2.0 holes in the valence band or near it. Electrons or holes crowd the band of so small a cell, and an estimate of that, 0.56 eV, has been taken off the energy. Even so, the vacancy's energy can lie 0.5 eV from a lone one's.", "A learned potential (PET-OMat) gave DFT its first guess, and found no other low minimum by pushing the atoms around this vacancy. Three further starting structures for DFT had a new bond between two of the vacancy's anions. Those gave no clearly lower form.", "The remaining notes are on the crystal's structure and ground state.", "In r²SCAN, a gap as narrow as this crystal's is often half the real one, or less."]}, "run_times": {"this_property": ["The learned potential PET-OMat, relaxations of a supercell with a vacancy (111 atoms, 1 defect position): 52 s on 16 vCPUs (AMD EPYC).", "r²SCAN relaxation in a fixed cell, 5 runs (9 k-points): from 1.8 min (111 atoms, 5 steps) to 3.7 min (111 atoms, 10 steps) on 16 vCPUs (AMD EPYC), summing to 13 min.", "r²SCAN single point, 11 runs: from 21 s (16 atoms, 168 k-points) to 4.0 min (111 atoms, 9 k-points, spin-polarised) on 16 vCPUs (AMD EPYC), summing to 31 min.", "r²SCAN single point (16 atoms, 63 k-points): 20 s on 4 vCPUs (AMD EPYC).", "Together these used 12 vCPU-hours.", "Its runs, timed or not, include those on the perfect crystal, but not any shared ones behind its element's energy."]}}